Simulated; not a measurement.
{"formula": "TlTcBr6", "space_group": "C2/m", "property": "band gap", "method": {"name": "HSE06, without phonons or spin–orbit coupling", "program": "dft", "known_error": "In our one test on a magnet of a 4d or 5d metal HSE06's gap was about 2 eV wider than the measured one, and in 44 magnetic insulators of 3d metals it missed by 0.7 eV on average."}, "notes": ["Whether the gap is direct is judged in the zone of the magnetic cell, which is twice as large as the crystal's primitive cell and folds its bands.", "Spin–orbit coupling, which is left out, may change this gap.", "The remaining notes are on the crystal's structure and ground state.", "r²SCAN+rVV10 can choose the wrong magnetic order, or give one to a crystal that really has none."], "structure": {"cell": {"a": 6.849, "b": 11.042, "c": 6.743, "beta": 108.66}, "sites": [["Tl", "2a", 0, 0, 0], ["Tc", "2d", 0, 0.5, 0.5], ["Br", "4i", 0.2685, 0, 0.7209], ["Br", "8j", 0.2163, 0.3379, 0.728]], "relaxed_in": "r²SCAN+rVV10", "starting_structure": "a calculated one from the Alexandria database"}, "values": {"band_gap_eV": 0.62, "gap_type": "direct", "least_direct_gap_eV": 0.62, "band_gap_with_spin_orbit_eV": null}, "ground_state": {"method": "r²SCAN+rVV10", "program": "dft", "energy_above_hull_meV_per_atom": 59, "band_gap_eV": 0.35, "band_gap_with_spin_orbit_eV": 0.36, "magnetic_order": "antiferromagnetic"}, "notes_on_the_results": {"notes": ["HSE06 with spin–orbit coupling isn't set up here for magnets. The change that the coupling makes in r²SCAN+rVV10 would leave a gap of 0.63 eV, but what it does to this partly filled shell there needn't hold in HSE06."]}, "run_times": {"this_property": ["HSE06 single point with band energies (16 atoms, 18 k-points, bands at 6 k-points, spin-polarised): 58 s on 16 vCPUs (Intel Xeon).", "PBEsol+U single point (16 atoms, 9 k-points, spin-polarised): 12 s on 4 vCPUs (Intel Xeon).", "HSE06 single point (16 atoms, 18 k-points, spin-polarised): 31 s on 16 vCPUs (Intel Xeon).", "Together these used 25 vCPU-minutes."]}}